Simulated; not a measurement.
{"formula": "Mg3ZrTi2N6", "space_group": "C2/m", "property": "lattice thermal conductivity", "of": {"temperature_K": 300}, "method": {"name": "harmonic phonons by finite displacements in r²SCAN", "program": "Our DFT code for the forces and phonopy 4.13 for the interpolation, with our own scripts for the force constants and sums", "known_error": "In our tests of r²SCAN, 11 of 136 crystals with a measured structure had an imaginary mode, and in 7 crystals whose lowest mode was at 20i to 73i cm⁻¹, VASP's lay within 9 cm⁻¹ of it."}, "values": {"conductivity_W_per_m_K": null}, "structure": {"cell": {"a": 5.337, "b": 9.25, "c": 5.338, "beta": 109.42}, "sites": [["Mg", "2a", 0, 0, 0], ["Mg", "4g", 0, 0.3308, 0], ["Zr", "2d", 0, 0.5, 0.5], ["Ti", "4h", 0, 0.1667, 0.5], ["N", "4i", 0.2332, 0, 0.7341], ["N", "8j", 0.2505, 0.1723, 0.2684]], "relaxed_in": "r²SCAN", "starting_structure": "a calculated one from the Alexandria database"}, "ground_state": {"method": "r²SCAN", "program": "our DFT code", "energy_above_hull_meV_per_atom": 27, "magnetic_order": "none"}, "notes_on_the_results": {"notes": ["No conductivity was calculated, since the Boltzmann equation needs every phonon to be real.", "There are imaginary modes at 1 of the 6 wavevectors that were calculated. The lowest calculated mode is 42i cm⁻¹ at Γ. It has 40% of its kinetic energy on N, 34% on Ti, 15% on Mg and 11% on Zr, and moves the atoms mostly along a. N moves furthest. So the crystal would distort at 0 K, unless zero-point motion prevents it. Heat can make such a structure stable, which harmonic phonons can't show.", "The remaining notes are on the crystal's structure and ground state.", "At its size, the gap in r²SCAN is typically 20 to 40% too narrow, by our tests, and can be under half the real one."]}, "run_times": {"this_property": ["Our DFT code, r²SCAN single point, 99 runs: from 13 s (12 atoms, 504 k-points) to 55 s (24 atoms, 252 k-points) on 16 vCPUs (AMD EPYC), summing to 52 min.", "Our DFT code, r²SCAN DFPT permittivity and Born charges with their ground state (12 atoms, 5×5×5 k-mesh, further k-points of its own for the field's response): 20 s on 16 vCPUs (AMD EPYC).", "phonopy, phonon spectrum and thermal properties from given force constants (12 atoms): 7 s on 4 vCPUs (AMD EPYC).", "phonopy, phonon density of states from given force constants (12 atoms): 4 s on 4 vCPUs (AMD EPYC).", "Together these used 14 vCPU-hours."]}}